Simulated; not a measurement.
{"formula": "Ti5VZn4", "space_group": "P4/mmm", "property": "Bader charges", "method": {"name": "r²SCAN, with Bader's analysis of the density", "program": "our DFT code", "known_error": "In our tests on over 100 crystals, our DFT code's and VASP's mean charges of an element differed by 0.01 e in the median, and by about 0.3 e at most, in perchlorates, where our DFT code's match a calculation with all the electrons."}, "notes": ["Sites are numbered by element in the order of the structure's list, and are given only where an element's atoms differ by 0.05 e or more.", "A Bader charge is not an oxidation state: in a salt it's usually smaller, and in an alloy it also counts how the atoms share the space.", "Our own script averages the atoms' charges, and gives any maximum of the density on a bond between two like atoms of a non-metal or metalloid to those atoms.", "Electrons between the atoms, as in an electride, count as an atom's unless the density has a maximum there.", "The remaining notes are on the crystal's structure and ground state.", "r²SCAN can give a metal moments that are too large, or that the real one lacks, and can choose the wrong order."], "structure": {"cell": {"a": 3.136, "c": 15.666}, "sites": [["Ti", "1a", 0, 0, 0], ["Ti", "2g", 0, 0, 0.1984], ["Ti", "2g", 0, 0, 0.3988], ["V", "1d", 0.5, 0.5, 0.5], ["Zn", "2h", 0.5, 0.5, 0.0989], ["Zn", "2h", 0.5, 0.5, 0.2988]], "relaxed_in": "r²SCAN", "starting_structure": "a calculated one from the Alexandria database"}, "values": {"mean_charges_e": {"Ti": 1.02, "V": -0.67, "Zn": -1.1}, "charges_of_unlike_sites_e": {"Ti1": 1.08, "Ti2": 1.09, "Ti3": 0.91}, "mean_basin_volumes_Å3": {"Ti": 12.3, "V": 18.2, "Zn": 18.6}}, "ground_state": {"method": "r²SCAN", "program": "our DFT code", "energy_above_hull_meV_per_atom": 16, "magnetic_order": "antiferromagnetic"}, "notes_on_the_results": {"notes": ["The remaining notes are on the crystal's structure and ground state.", "Against the structure on which the magnetic orders were first compared, the lowest one's relaxation shifts atoms by up to 0.07 Å."]}, "run_times": {"this_property": ["Our DFT code, r²SCAN single point with Bader charges (20 atoms, 288 k-points, spin-polarised): 54 s on 16 vCPUs (AMD EPYC)."]}}